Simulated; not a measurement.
{"formula": "Sc3Rh2Ge3", "space_group": "Cmcm", "property": "electric field gradients and quadrupole couplings", "method": {"name": "r²SCAN", "program": "dft", "known_error": "In our tests on 74 crystals, 83 quadrupole couplings of various elements lay typically 10% from the measured ones, and within 25% four times in five, though small ones can be far off."}, "notes": ["The gradients are for atoms at rest. Vzz is the tensor's principal value of largest size. A coupling is the size of eQVzz/h, for the isotope's tabulated quadrupole moment Q (Stone, IAEA, INDC(NDS)-0833, 2021). A site's number counts its element's sites in the structure's order."], "caution": "Some of these results are doubtful; see the notes after them.", "values": {"sites": {"Sc1": {"Vzz_1e21_V_per_m2": -3.15, "asymmetry": 0.49, "Vzz_axis": "along c (towards a neighbouring Ge)", "isotope": "45Sc", "quadrupole_coupling_size_MHz": 16.7, "highest_NQR_line_MHz": 3.5}, "Sc2": {"Vzz_1e21_V_per_m2": 0.59, "asymmetry": 0.84, "Vzz_axis": "at 53° to its shortest bond (to Ge)", "isotope": "45Sc", "quadrupole_coupling_size_MHz": 3.16, "highest_NQR_line_MHz": 0.626}, "Rh": {"Vzz_1e21_V_per_m2": 5.34, "asymmetry": 0.72}, "Ge1": {"Vzz_1e21_V_per_m2": -3.66, "asymmetry": 0.7, "isotope": "73Ge", "quadrupole_coupling_size_MHz": 17.3, "highest_NQR_line_MHz": 2.77}, "Ge2": {"Vzz_1e21_V_per_m2": -6.81, "asymmetry": 0.53, "isotope": "73Ge", "quadrupole_coupling_size_MHz": 32.3, "highest_NQR_line_MHz": 5.25}}}, "structure": {"cell": {"a": 4.083, "b": 10.357, "c": 13.265}, "sites": [["Sc", "4c", 0, 0.1576, 0.25], ["Sc", "8f", 0, 0.4224, 0.1123], ["Rh", "8f", 0, 0.2812, 0.5888], ["Ge", "4c", 0, 0.8552, 0.25], ["Ge", "8f", 0, 0.1078, 0.044]], "relaxed_in": "r²SCAN", "starting_structure": "a guess, made by putting other elements into a structure that a learned potential had relaxed, and scaling its cell"}, "ground_state": {"method": "r²SCAN", "program": "dft", "energy_above_hull_meV_per_atom": 30, "magnetic_order": "none"}, "notes_on_the_results": {"notes": ["At Rh, Ge1 and Ge2, a coarser mesh of k-points may change the gradient by up to a quarter, or by 0.04 × 10²¹ V/m² where it is small.", "Where the asymmetry is near 1, Vzz's sign and axis say little."]}, "run_times": {"this_property": ["r²SCAN single point with electric field gradients, 2 runs (16 atoms): 20 s (324 k-points) and 24 s (648 k-points) on 16 vCPUs."]}}